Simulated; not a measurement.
{"formula": "Li4Pt2PbGe", "space_group": "P-4m2", "property": "band gap", "method": {"name": "HSE06, without phonons or spin–orbit coupling", "program": "dft", "known_error": "In our tests HSE06 closed several narrow gaps, of up to 0.3 eV, and an optical one of 0.75 eV. A zero can also be false where the real crystal has a lower symmetry."}, "values": {"band_gap_eV": 0.0, "band_gap_with_spin_orbit_eV": null}, "structure": {"cell": {"a": 4.302, "c": 6.548}, "sites": [["Li", "1a", 0, 0, 0], ["Li", "1c", 0.5, 0.5, 0.5], ["Li", "2g", 0, 0.5, 0.2804], ["Pt", "2g", 0, 0.5, 0.7155], ["Pb", "1b", 0.5, 0.5, 0], ["Ge", "1d", 0, 0, 0.5]], "relaxed_in": "r²SCAN", "starting_structure": "a calculated one from the Open Quantum Materials Database"}, "ground_state": {"method": "r²SCAN", "program": "dft", "energy_above_hull_meV_per_atom": 5, "band_gap_eV": 0.0, "band_gap_with_spin_orbit_eV": 0.0, "magnetic_order": "none"}, "notes_on_the_results": {"notes": ["HSE06 with spin–orbit coupling wasn't run, since so plain a metal would have no gap with it either."]}, "run_times": {"this_property": ["HSE06 single point with band energies (8 atoms, 128 k-points, bands at 3 k-points): 22 s on 16 vCPUs (Intel Xeon)."]}}